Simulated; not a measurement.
{"formula": "CsTl2ZnBr5", "space_group": "I4/mcm", "property": "spin–orbit splittings at the band edges", "method": {"name": "r²SCAN with spin–orbit coupling", "program": "dft", "known_error": "In our tests on 11 semiconductors with no atom heavier than tellurium, r²SCAN's split-off energies were typically 5% under the measured ones (in Carrier and Wei, arXiv:cond-mat/0403409), while its gaps are usually too narrow, and its spin splittings have had only one test against measurement (Sakano et al., arXiv:1205.3005)."}, "notes": ["The bands, and so the gap, were made self-consistent with spin–orbit coupling, with no atom moved.", "The crystal has an inversion, which with time reversal keeps every level twofold, so no band's spins are split.", "Coordinates of k are in the reciprocal axes of the conventional cell.", "The remaining notes are on the crystal's structure and ground state.", "Without spin–orbit coupling, the gap in r²SCAN+rVV10 of a halide of Tl or Pb is typically about 10% too narrow.", "With spin–orbit coupling a gap in r²SCAN+rVV10 is usually too narrow, so it needn't be nearer the real one than the gap without."], "structure": {"cell": {"a": 8.871, "c": 14.949}, "sites": [["Cs", "4a", 0, 0, 0.25], ["Tl", "8h", 0.1567, 0.6567, 0], ["Zn", "4b", 0, 0.5, 0.25], ["Br", "4c", 0, 0, 0], ["Br", "16l", 0.1496, 0.6496, 0.3507]], "relaxed_in": "r²SCAN+rVV10", "starting_structure": "a calculated one from the Alexandria database"}, "values": {"r²SCAN_gap_without_the_coupling_eV": 3.51, "r²SCAN_gap_with_the_coupling_eV": 3.21, "valence_top_at": "zone-boundary point k = (0, 0, 1)", "conduction_bottom_at": "zone-boundary point k = (0, 0, 1)", "valence_spin_splitting_meV": 0, "valence_spin_splitting_coefficient_α_eV_Å": 0, "conduction_spin_splitting_meV": 0, "conduction_spin_splitting_coefficient_α_eV_Å": 0}, "ground_state": {"method": "r²SCAN+rVV10", "program": "dft", "energy_above_hull_meV_per_atom": 0, "magnetic_order": "none"}, "notes_on_the_results": {"notes": ["Without the coupling, neither edge is a threefold level that lies clear of the other bands, so no split-off energy is given."]}, "run_times": {"this_property": ["r²SCAN single point, 2 runs (18 atoms): 15 s (16 k-points) and 26 s (75 k-points) on 4 vCPUs (Intel Xeon).", "r²SCAN single point with band energies, 2 runs (18 atoms, 16 k-points): 14 s (bands at 39 k-points) and 15 s (bands at 24 k-points) on 16 vCPUs (Intel Xeon).", "r²SCAN single point with band energies (18 atoms, 16 k-points, bands at 10 k-points): 24 s on 4 vCPUs (Intel Xeon).", "r²SCAN+SOC single point with band energies (18 atoms, 16 k-points, with a search for the band edges over many further k-points): 49 s on 16 vCPUs (Intel Xeon).", "Together these used 25 vCPU-minutes."]}}